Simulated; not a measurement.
{"formula": "MnSb2S4", "space_group": "C2/m", "property": "relaxed structure and formation energy", "method": {"name": "r²SCAN+rVV10", "program": "dft", "known_error": "On crystals of molecules or chains in our tests, it missed measured formation enthalpies by 0.07 eV per atom and volumes by 3% on average. Its competing phases and elements may have used any of our builds. Put on one zero, their energies agreed within 0.13 meV per atom in nine of ten, but about one magnetic run in fifty ended in another state."}, "notes": ["A learned potential took the relaxation's first steps, and DFT finished it. No distortion of lower symmetry was looked for, except any that an order of spins or orbitals brings, so the crystal may be unstable against one.", "The values with spin–orbit coupling rest on a further run, with no atom moved and the spins started along c. All the others leave it out.", "The hull is built from a list of measured and predicted phases of these elements, in the same method. Most of those were relaxed by a learned potential and then loosely by DFT, which in a few left the potential's cell as it was.", "In our tests the cohesive energies of 22 transition metals missed by 0.4 eV per atom on average, and a compound carries its elements' errors in proportion.", "A label such as S1 counts that element's sites, in the structure's order.", "A crystal with this formula and space group has been made, but this one began from another, predicted structure, and needn't have the same arrangement of atoms.", "A non-collinear magnetic order, of which none was calculated, may be lower.", "Its gap is called direct or indirect in the zone of the magnetic cell, which is twice as large as the crystal's primitive cell and folds its bands.", "Without a U, the gap in r²SCAN+rVV10 of a compound with moments on an open d shell can be several times too narrow.", "r²SCAN+rVV10 can choose the wrong magnetic order, or give one to a crystal that really has none."], "values": {"formation_energy_eV_per_atom": -0.53, "energy_above_hull_meV_per_atom": 13, "cohesive_energy_eV_per_atom": 3.58, "band_gap_eV": 0.92, "gap_is_direct": false, "least_direct_gap_eV": 1.0, "density_g_per_cm3": 4.0, "volume_Å3_per_atom": 25.29, "magnetic_order": "antiferromagnetic", "kind_of_order_is_decided_in_this_method": true, "net_moment_μB_per_formula_unit": 0.0, "formation_energy_with_spin_orbit_eV_per_atom": -0.523, "band_gap_with_spin_orbit_eV": 0.89, "dimensions_of_bonding": 1, "is_polar": false, "nearest_neighbours_Å": {"Sb–S": 2.48, "Mn–S": 2.54}, "neighbours": {"Mn": "6 S (2 at 2.54 and 4 at 2.58 Å) [MnS₆ octahedron, angles 86 to 94°]", "Sb": "6 S (3 at 2.48 to 2.58 and 3 at 3.03 to 3.34 Å)", "S1": "1 Mn at 2.54 Å and 3 Sb (2 at 2.58 and 1 at 3.34 Å)", "S2": "3 Sb (1 at 2.48 and 2 at 3.03 Å) and 2 Mn at 2.58 Å"}, "shortest_distances_of_other_pairs_Å": {"Mn–Sb": 3.68, "Mn–Mn": 3.79, "Sb–Sb": 3.79}, "lowest_mixture_of_other_formulas": [{"formula": "Sb2S3", "space_group": "Pnma", "share_of_atoms": 0.714, "formation_energy_eV_per_atom": -0.319, "structure_is_from": "the Materials Project"}, {"formula": "MnS", "space_group": "F-43m", "share_of_atoms": 0.286, "formation_energy_eV_per_atom": -1.103, "structure_is_from": "the Materials Project"}], "energy_above_that_mixture_meV_per_atom": 13}, "measured": ["Measured on MnSb2S4 (phase not stated): band gap 1.0 eV (600 to 750 K, thermal gap, electrical conductivity).", "Measured on MnSb2S4 (Pnma): density 4.512 g/cm³ (single crystal, 295 K, X-ray density, single-crystal X-ray diffraction).", "Measured on MnSb2S4 (Pnma): volume 22.45 Å³/atom (diffraction)."], "structure": {"cell": {"a": 12.422, "b": 3.788, "c": 7.92, "beta": 108.21}, "sites": [["Mn", "2a", 0, 0, 0], ["Sb", "4i", 0.2446, 0, 0.7578], ["S", "4i", 0.136, 0, 0.3152], ["S", "4i", 0.3776, 0, 0.0659]], "relaxed_in": "r²SCAN+rVV10", "before_relaxation": {"source": "a guess, made by putting other elements into another crystal's structure, and relaxing or resizing it with learned potentials", "space_group": "C2/m", "cell": {"a": 12.582, "b": 3.79, "c": 7.924, "beta": 107.29}, "sites": [["Mn", "2a", 0, 0, 0], ["Sb", "4i", 0.2488, 0, 0.7608], ["S", "4i", 0.1349, 0, 0.3157], ["S", "4i", 0.3775, 0, 0.0666]]}}, "notes_on_the_results": {"notes": ["Through its 6 S, Mn shares edges with 2 Mn and 6 Sb, and corners with 6 Sb. Through its 6 S, Sb shares edges with 3 Mn and 6 Sb, and corners with 3 Mn.", "The strongest bonds, judged by their lengths, form chains, and the shortest contact between those is Sb–S at 3.03 Å.", "The formation energy is relative to antiferromagnetic δ-Mn (lower in r²SCAN+rVV10 than its usual form), rhombohedral Sb and orthorhombic S₈.", "Another structure of this formula, a measured one (COD 9011491) in space group Pnma, lies 11 meV per atom below the crystal. That structure has a formation energy of −0.541 eV per atom and 22.4 Å³ per atom, and is listed with 28 atoms in its primitive cell. On its own mesh of k-points, that structure's gap is 1.0 eV in r²SCAN+rVV10 (a full calculation may find another magnetic order, and a gap that differs by about 1 eV).", "The MnS in the mixture lies 13 meV per atom below its usual form, which is in space group Fm-3m (COD 9008675).", "The relaxed crystal is itself among the listed phases, one built by analogy with a form of CdSb₂S₄."]}, "run_times": {"relaxation_and_ground_state": ["The learned potential PET-OMat, first guess at the structure, which DFT may not use (7 atoms): 9 s on 4 vCPUs (AMD EPYC).", "r²SCAN+rVV10 single point, 5 runs (7 atoms, spin-polarised): from 10 s (60 k-points) to 18 s (120 k-points, light settings) on 4 vCPUs (AMD EPYC), summing to 69 s.", "r²SCAN+rVV10 single point, 6 runs (spin-polarised): from 7 s (14 atoms, 60 k-points, light settings) to 10 s (14 atoms, 64 k-points, light settings) on 16 vCPUs (AMD EPYC), summing to 51 s.", "r²SCAN+rVV10 relaxation, 4 runs (spin-polarised): from 11 s (7 atoms, 225 k-points, 2 steps) to 33 s (14 atoms, 120 k-points, 5 steps) on 16 vCPUs (AMD EPYC), summing to 70 s.", "r²SCAN+rVV10 single point with band energies, 4 runs (14 atoms, spin-polarised): from 9 s (36 k-points, bands at 13 k-points) to 55 s (120 k-points, bands at 239 k-points) on 16 vCPUs (AMD EPYC), summing to 1.8 min.", "r²SCAN+rVV10+SOC single point with band energies (14 atoms, 36 k-points, bands at 13 k-points): 29 s on 16 vCPUs (AMD EPYC).", "Together these used 73 vCPU-minutes."]}}